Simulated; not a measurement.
{"title": "Hydrogen abstraction by a radical, on α-cristobalite SiO₂(101) with 4.9 single silanols per nm²: first Sb(OEt)₃ binds at O–H and loses OEt as EtOH; and in this step the radical H takes a hydrogen from the grafted group's OEt", "sort": "hydrogen abstraction by a radical", "process": "Steps of this sort occur in a plasma's half-cycle of atomic layer deposition. These molecules and this surface are one of many combinations that were calculated for comparison, and need not be a working process.", "equation": "O–Sb(OEt)₂* + H → O–Sb(OEt)(OCHMe)* + H₂", "notation": "A star marks what is bound to the surface. The atoms before a grafted atom count the surface's hydrogens that its ligands have taken, and it may be bonded to more. OEt is ethoxo.", "surface": "α-cristobalite SiO₂(101) with 4.9 single silanols per nm², carrying the product of O–H* + Sb(OEt)₃ → O–Sb(OEt)₂* + EtOH. Its Sb atom is bonded to one O of the face's own", "molecules": ["Sb(OEt)₃, triethoxoantimony", "H, hydrogen atom"], "series": [{"series": "on α-cristobalite SiO₂(101) with 4.9 single silanols per nm²: first M(OEt)₃ binds at O–H and loses OEt as EtOH; and in this step the radical H takes a hydrogen from the grafted group's OEt", "what_changes": "the central atom M", "here": "Sb"}, {"series": "on α-cristobalite SiO₂(101) with 4.9 single silanols per nm²: first SbL₃ binds at O–H and loses L as HL; and in this step the radical H takes a hydrogen from the grafted group's L", "what_changes": "the ligand L", "here": "OEt"}, {"series": "on α-cristobalite SiO₂(101) with 4.9 single silanols per nm²: first Sb(OEt)₃ binds at O–H and loses OEt as EtOH; and in this step the radical R takes a hydrogen from the grafted group's OEt", "what_changes": "the radical R", "here": "H"}], "method": {"slab": "The slab was cut from the bulk crystal, with two sheets of tetrahedra. Its lowest layers are held at the bulk's places, and their cut bonds are capped with H. Its top was annealed with the learned potential PET-MAD-S 1.6, and r²SCAN+rVV10 then chose among several forms. The cell has r²SCAN+rVV10's own lattice constants. For this record DFT relaxed all but the 40 held atoms of the slab's 128 (Si₃₂SbC₄H₂₅O₆₆), in a periodic cell of 12.86 by 12.86 Å at 99° (1.63 nm²) that is 25 Å high.", "dft": "Plane-wave PAW DFT in our DFT code, with a cutoff of 540 eV (around which the plane waves fade out), the Γ point alone, Gaussian smearing of 0.01 eV and a dipole correction. Each gas is one molecule in a box, at the same cutoff. Structures were converged on r²SCAN+rVV10's own forces, to 0.03 eV/Å unless a doubt says otherwise, by our optimiser, in which a learned potential only chooses the next point. Each energy is then a single point with a search for lower electronic states, magnetic ones included. The values in HSE06-D3(BJ), rev-vdW-DF2, RPBE and ωB97M-V are such single points on r²SCAN+rVV10's structures, and not those methods' own minima or saddles. RPBE has no dispersion term, so can put a state that dispersion binds, as it does a large adsorbed molecule, far too high.", "search": "The radical was set down by rule at the 2 most open sites, and the path was sought in DFT from there, with no wider search. Each saddle has a negative curvature in DFT, and was followed down on both sides. Another path, or another reaction altogether, may exist.", "zero_point_terms": "They are harmonic, from the vibrations of 9 atoms at and around the reacting bonds, with all the others held. Each is for r²SCAN+rVV10's own states, and needn't suit a method whose value is between others.", "warnings": "The optimiser's points go through the program's interface for dynamics, which can warn of a trajectory's energy whenever the search jumps to an unrelated structure. A real change of electronic state at a given structure shows against its single point, and is then listed as a doubt."}, "known_errors": ["This sort of step hasn't been checked against measurements. Where 17 of our saddles' energies from the gas were set against experiments, mostly for small molecules on silicon and metals, r²SCAN+rVV10 was off by 0.38 eV on average (70% of their mean size), and too low in 16. On the same structures the error was 0.30 eV (55%) in rev-vdW-DF2, 0.28 eV (51%) in RPBE.", "On our structures, mostly of non-metals, VASP's single points repeated 133 of r²SCAN+rVV10's barriers to 0.008 eV on average (1% of their mean size), and 159 reaction energies to 0.012 eV (1%). A finer k-mesh moved such values by under 0.01 eV on average (under 1%), and by 0.17 eV at most.", "Energies are electronic ones, extrapolated to no smearing, with no zero-point, thermal or entropy terms and no spin–orbit coupling. They hold for this slab and coverage, and the slab's size wasn't varied for this case."], "reacting_bonds": {"site_and_mechanism": "from a CH₂ bonded to one C and one O", "bonds_to_form": ["H129–H128"], "bonds_to_break": ["C122–H128"]}, "outcome": "One saddle was found on the path. The path's largest rise is from the path's end to the products apart.", "values": [{"quantity": "barrier", "definition": "The energy of the saddle less that of the path's start. That minimum lies above the reactants apart in HSE06-D3(BJ) and ωB97M-V, so there the rise from the gas is larger.", "eV": {"r²SCAN+rVV10": 0.02, "HSE06-D3(BJ)": 0.07, "rev-vdW-DF2": -0.04, "RPBE": -0.02, "ωB97M-V": 0.13}, "agreement": "The slab's 4 methods with dispersion disagree on the sign, and span 0.17 eV.", "zero_point_term_to_add_eV": {"r²SCAN+rVV10": -0.08}}, {"quantity": "saddle's energy from the gas", "definition": "The energy of the saddle less that of the reactants apart. It's negative where the saddle lies below the gas's level.", "eV": {"r²SCAN+rVV10": -0.05, "HSE06-D3(BJ)": 0.11, "rev-vdW-DF2": -0.12, "RPBE": 0.05, "ωB97M-V": 0.27}, "agreement": "The slab's 4 methods with dispersion disagree on the sign, and span 0.39 eV. RPBE, without dispersion, has the opposite sign to r²SCAN+rVV10.", "zero_point_term_to_add_eV": {"r²SCAN+rVV10": -0.07}}, {"quantity": "reverse barrier", "definition": "The energy of the saddle less that of the path's end.", "eV": {"r²SCAN+rVV10": 0.51, "HSE06-D3(BJ)": 0.49, "rev-vdW-DF2": 0.51, "RPBE": 0.6, "ωB97M-V": 0.62}, "agreement": "The slab's 4 methods with dispersion span 0.13 eV, or 25% of r²SCAN+rVV10's value.", "zero_point_term_to_add_eV": {"r²SCAN+rVV10": -0.02}}, {"quantity": "largest rise", "definition": "Each method's own largest rise from one state to a later one, between the reactants and the products, among the states that it calculated. In r²SCAN+rVV10 it's from the path's end to the products apart.", "eV": {"r²SCAN+rVV10": 0.06, "HSE06-D3(BJ)": 0.11, "rev-vdW-DF2": 0.06, "RPBE": 0.07, "ωB97M-V": 0.27}, "agreement": "The slab's 4 methods with dispersion span 0.21 eV.", "zero_point_term_to_add_eV": {"r²SCAN+rVV10": -0.06}}, {"quantity": "adsorption energy", "definition": "The energy of the path's start less that of the reactants apart. It's negative where the gas binds, before it reacts. That state is only where the aimed path led, and no other place was searched.", "eV": {"r²SCAN+rVV10": -0.07, "HSE06-D3(BJ)": 0.05, "rev-vdW-DF2": -0.08, "RPBE": 0.07, "ωB97M-V": 0.14}, "agreement": "The slab's 4 methods with dispersion disagree on the sign, and span 0.22 eV. RPBE, without dispersion, has the opposite sign to r²SCAN+rVV10.", "zero_point_term_to_add_eV": {"r²SCAN+rVV10": 0.01}}, {"quantity": "reaction energy", "definition": "The energy of the products apart less that of the reactants apart. It's negative where the step releases energy. The surface after was relaxed from this path's end, and may not be in its lowest form.", "eV": {"r²SCAN+rVV10": -0.5, "HSE06-D3(BJ)": -0.31, "rev-vdW-DF2": -0.57, "RPBE": -0.56, "ωB97M-V": -0.29}, "agreement": "The slab's 4 methods with dispersion agree on the sign, and span 0.28 eV, or 56% of r²SCAN+rVV10's value. RPBE, without dispersion, has the same sign as r²SCAN+rVV10.", "zero_point_term_to_add_eV": {"r²SCAN+rVV10": -0.12}}, {"quantity": "reaction energy before anything leaves", "definition": "The energy of the path's end less that of the reactants apart.", "eV": {"r²SCAN+rVV10": -0.56, "HSE06-D3(BJ)": -0.38, "rev-vdW-DF2": -0.63, "RPBE": -0.55, "ωB97M-V": -0.35}, "agreement": "The slab's 4 methods with dispersion agree on the sign, and span 0.28 eV, or 50% of r²SCAN+rVV10's value. RPBE, without dispersion, has the same sign as r²SCAN+rVV10.", "zero_point_term_to_add_eV": {"r²SCAN+rVV10": -0.06}}, {"quantity": "desorption energy of what leaves", "definition": "The energy of the products apart less that of the path's end. It includes the surface's relaxation afterwards, and no barrier to it was searched for.", "eV": {"r²SCAN+rVV10": 0.06, "HSE06-D3(BJ)": 0.07, "rev-vdW-DF2": 0.06, "RPBE": -0.01, "ωB97M-V": 0.06}, "agreement": "The slab's 4 methods with dispersion agree on the sign, and span 0.01 eV.", "zero_point_term_to_add_eV": {"r²SCAN+rVV10": -0.06}}], "rate_constants": {"about": "log₁₀ of rates in s⁻¹ over one saddle at one site, by harmonic transition-state theory. Each takes its method's energies, and r²SCAN+rVV10's quantum vibrations of the atoms that the zero-point terms cover, with those under 50 cm⁻¹ raised to that. The spread is that of the methods with dispersion. It isn't the whole error, since tunnelling, other paths, anharmonic motion and the other atoms' entropy are left out. None is given where a barrier is too low for the theory, or from a molecule that the method binds by under 3kT. They haven't been checked against measurements, and aren't rates of growth or etching.", "tables": [{"of": "From the gas over the saddle. It's for a free site and an ideal gas at 1 Torr, and holds while adsorbed molecules mostly desorb again. None is given where they would mostly fill the site.", "rates": [{"celsius": 100, "log10_per_second": {"r²SCAN+rVV10": null, "HSE06-D3(BJ)": 5.0, "rev-vdW-DF2": null, "RPBE": null, "ωB97M-V": 2.9}}, {"celsius": 200, "log10_per_second": {"r²SCAN+rVV10": null, "HSE06-D3(BJ)": 5.1, "rev-vdW-DF2": null, "RPBE": null, "ωB97M-V": 3.4}}, {"celsius": 300, "log10_per_second": {"r²SCAN+rVV10": null, "HSE06-D3(BJ)": 5.1, "rev-vdW-DF2": null, "RPBE": null, "ωB97M-V": 3.8}}, {"celsius": 400, "log10_per_second": {"r²SCAN+rVV10": null, "HSE06-D3(BJ)": 5.2, "rev-vdW-DF2": null, "RPBE": null, "ωB97M-V": 4.1}}]}]}, "notes": ["A separate search over sites and conformers found no product of this equation alone that lies more than 0.05 eV below this path's."], "states": {"about": "All of these are r²SCAN+rVV10's, unless a key names another method. An atom's number is its place in the cell, and a bonded neighbour is any atom within about 1.3 times the sum of the covalent radii, which at a saddle can be a mere contact. Energies count from the surface before the step, with any arriving gas far away. An imaginary wavenumber is from DFT's curvature along a direction that the optimiser's model gave, so its size is a lower limit. Stiff vibrations are the harmonic ones above 1300 cm⁻¹, of the atoms around the reacting bonds alone. Atoms' moments are Hirshfeld's. A slab's gap and edges are those of the whole thin slab at its k-points, surface states and underside included, so they aren't the material's own. Where a molecule has no bound empty level, its LUMO is a state of its box. The dipole is the whole cell's, and is positive where its positive end is on top.", "in_order": [{"state": "the surface before the step", "is": "a minimum", "lengths_Å": {"C122–H128": 1.1}, "bonded_neighbours_Å": {"C122": "H127 1.09, H128 1.10, O123 1.43, C121 1.51", "H128": "C122 1.10"}, "bader_charges_e": {"C122": 0.54, "H128": -0.01}, "gap_eV": {"r²SCAN+rVV10": 5.04, "HSE06-D3(BJ)": 6.09}, "band_edges_from_the_vacuum_eV": {"r²SCAN+rVV10": {"highest_filled": -6.73, "lowest_empty": -1.69}, "HSE06-D3(BJ)": {"highest_filled": -7.54, "lowest_empty": -1.44}}, "dipole_e_Å": 0.18}, {"state": "the arriving gas", "is": "an atom of H", "bonded_neighbours_Å": {"H129": "none"}, "bader_charges_e": {"H129": 0.0}, "moments_muB": {"molecule": 1.0, "H129": 1.0}}, {"state": "the path's start", "is": "a minimum", "energy_eV": -0.07, "lengths_Å": {"H129–H128": 1.5, "C122–H128": 1.13}, "bonded_neighbours_Å": {"C122": "H127 1.09, H128 1.13, O123 1.42, C121 1.51", "H128": "C122 1.13", "H129": "none"}, "bader_charges_e": {"C122": 0.52, "H128": 0.01, "H129": -0.04}, "moments_muB": {"cell": 1.0, "H129": 0.76}, "gap_eV": {"r²SCAN+rVV10": 3.27, "HSE06-D3(BJ)": 4.48}, "dipole_e_Å": 0.15}, {"state": "the saddle", "is": "a saddle", "energy_eV": -0.05, "lengths_Å": {"H129–H128": 1.08, "C122–H128": 1.23}, "angles_deg": {"C122–H128–H129": 179}, "imaginary_wavenumber_per_cm": 814, "bonded_neighbours_Å": {"C122": "H127 1.09, H128 1.23, O123 1.40, C121 1.50", "H128": "C122 1.23", "H129": "none"}, "bader_charges_e": {"C122": 0.51, "H128": 0.06, "H129": -0.1}, "moments_muB": {"cell": 1.0, "H129": 0.52, "C122": 0.24}, "gap_eV": {"r²SCAN+rVV10": 2.37, "HSE06-D3(BJ)": 3.17}, "dipole_e_Å": 0.09}, {"state": "the path's end", "is": "a minimum", "energy_eV": -0.56, "lengths_Å": {"H129–H128": 0.75, "C122–H128": 2.64}, "bonded_neighbours_Å": {"C122": "H127 1.08, O123 1.36, C121 1.48", "H128": "H129 0.75", "H129": "H128 0.75"}, "bader_charges_e": {"C122": 0.52, "H128": 0.02, "H129": -0.03}, "moments_muB": {"cell": 1.0, "C122": 0.59, "O123": 0.12}, "gap_eV": {"r²SCAN+rVV10": 1.86, "HSE06-D3(BJ)": 2.53}, "dipole_e_Å": 0.18}, {"state": "the surface after the step", "is": "a minimum", "stiff_vibrations_per_cm": [1375, 1410, 1456, 1476, 2945, 3038, 3101, 3155], "bonded_neighbours_Å": {"C122": "H127 1.08, O123 1.36, C121 1.48"}, "bader_charges_e": {"C122": 0.52}, "moments_muB": {"cell": 1.0, "C122": 0.61, "O123": 0.12}, "gap_eV": {"r²SCAN+rVV10": 1.87, "HSE06-D3(BJ)": 2.53}, "band_edges_from_the_vacuum_eV": {"r²SCAN+rVV10": {"highest_filled": -3.77, "lowest_empty": -1.91}, "HSE06-D3(BJ)": {"highest_filled": -4.24, "lowest_empty": -1.71}}, "dipole_e_Å": 0.18}, {"state": "the leaving gas", "is": "a molecule of H₂", "lengths_Å": {"H129–H128": 0.74}, "stiff_vibrations_per_cm": [4432], "bonded_neighbours_Å": {"H128": "H129 0.74", "H129": "H128 0.74"}, "bader_charges_e": {"H128": 0.0, "H129": 0.0}, "homo_lumo_gap_eV": {"r²SCAN+rVV10": 10.91, "HSE06-D3(BJ)": 11.48}}]}, "structures": {"about": "Positions in Å of the reacting groups and the atoms that hold them, with the vacuum along +z. The slab is periodic in its plane, so two bonded atoms may be printed a cell apart. The minima and saddles are r²SCAN+rVV10's.", "the path's start": "C121 -2.07 11.56 16.30; C122 -0.72 12.15 15.94; O123 0.32 11.32 16.43; H127 -0.64 12.28 14.86; H128 -0.62 13.17 16.40; H129 -0.55 14.58 16.92", "the saddle": "C121 -2.04 11.60 16.28; C122 -0.67 12.13 15.95; O123 0.34 11.28 16.41; H127 -0.55 12.39 14.90; H128 -0.55 13.21 16.53; H129 -0.46 14.16 17.04", "the path's end": "C121 -2.10 11.58 16.31; C122 -0.75 11.92 15.82; O123 0.28 11.21 16.35; H127 -0.59 12.39 14.86; H128 -0.36 14.21 17.06; H129 -0.30 14.86 17.44"}, "run_times": ["search for the lowest product with the learned potential PET-MAD and D3(BJ), 2 runs (129 to 137 atoms): 596 to 1,193 s each on 16 vCPUs (AMD EPYC).", "first guesses at the step's saddles with the learned potential PET-MAD and D3(BJ) (137 atoms): 549 s on 16 vCPUs (AMD EPYC).", "relaxations with a learned potential, and not DFT (128 atoms): 48 s on one shared H100.", "checks of the proposed structures with the learned potential PET-MAD and D3(BJ) (137 atoms): 57 s on 8 vCPUs (AMD EPYC).", "r²SCAN+rVV10 relaxation in our DFT code, with the learned potential PET-MAD choosing the steps, 11 runs (112 to 128 atoms): 32 to 715 s each on 16 vCPUs (AMD EPYC, Intel Xeon).", "r²SCAN+rVV10 single point in our DFT code, with a search for lower electronic states, 14 runs (112 to 129 atoms): 43 to 292 s each on 16 vCPUs (AMD EPYC, Intel Xeon, Intel Xeon 6975P-C).", "r²SCAN+rVV10 relaxation of a molecule in our DFT code, with the learned potential PET-MAD choosing the steps (25 atoms): 63 s on 16 vCPUs (Intel Xeon).", "r²SCAN+rVV10 single point of a molecule in our DFT code, with a search for lower electronic states (25 atoms): 55 s on 16 vCPUs (Intel Xeon Platinum 8488C).", "r²SCAN+rVV10 relaxation of a molecule in our DFT code, with the learned potential PET-MAD choosing the steps, 2 runs (1 to 2 atoms): 23 to 27 s each on 8 vCPUs (AMD EPYC, Intel Xeon).", "r²SCAN+rVV10 single point of a molecule in our DFT code, with a search for lower electronic states, 2 runs (1 to 2 atoms): 27 to 32 s each on 8 vCPUs (AMD EPYC, Intel Xeon).", "r²SCAN+rVV10 search for saddles and their ends in our DFT code, with the learned potential PET-MAD choosing the steps (129 atoms): 2,219 s on 16 vCPUs (Intel Xeon).", "rev-vdW-DF2 single point of a molecule in our DFT code, with a search for lower electronic states, 2 runs (1 to 2 atoms): 17 s each on 8 vCPUs (AMD EPYC, AMD EPYC 9755).", "RPBE single point of a molecule in our DFT code, with a search for lower electronic states, 2 runs (1 to 2 atoms): 10 s each on 8 vCPUs (AMD EPYC, Intel Xeon).", "HSE06-D3(BJ) single point of a molecule in our DFT code, with a search for lower electronic states, 2 runs (1 to 2 atoms): 9 to 19 s each on 8 vCPUs (AMD EPYC).", "ωB97M-V single point of a molecule in our DFT code, with a search for lower electronic states, 2 runs (1 to 2 atoms): 31 to 47 s each on 8 vCPUs (AMD EPYC, AMD EPYC 9755).", "rev-vdW-DF2 single point in our DFT code, with a search for lower electronic states (128 atoms): 63 s on 16 vCPUs (Intel Xeon).", "RPBE single point in our DFT code, with a search for lower electronic states (128 atoms): 28 s on 16 vCPUs (AMD EPYC).", "HSE06-D3(BJ) single point in our DFT code, with a search for lower electronic states (128 atoms): 22 s on one H100.", "ωB97M-V single point in our DFT code, with a search for lower electronic states (128 atoms): 1,250 s on 16 vCPUs (Intel Xeon).", "rev-vdW-DF2 single points on 4 structures in our DFT code, with a search for lower electronic states (129 atoms): 272 s on 16 vCPUs (AMD EPYC).", "RPBE single points on 4 structures in our DFT code, with a search for lower electronic states (129 atoms): 254 s on 16 vCPUs (Intel Xeon).", "HSE06-D3(BJ) single points on 4 structures in our DFT code, with a search for lower electronic states (129 atoms): 59 s on one H100.", "ωB97M-V single points on 4 structures in our DFT code, with a search for lower electronic states (129 atoms): 141 s on one H100.", "r²SCAN+rVV10 force constants by finite differences in our DFT code, 5 runs (127 to 129 atoms): 580 to 2,222 s each on 16 vCPUs (AMD EPYC, Intel Xeon).", "r²SCAN+rVV10 force constants by finite differences in our DFT code, 2 runs (1 to 2 atoms): 34 to 37 s each on 8 vCPUs (AMD EPYC)."]}